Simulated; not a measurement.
{"formula": "Sr2BN2F", "space_group": "Pnma", "property": "phonon spectrum", "method": {"name": "harmonic phonons by finite displacements in r²SCAN", "program": "The DFT code for the forces and phonopy 4.13 for the interpolation, with our own scripts for the force constants and sums", "known_error": "In our tests of r²SCAN on insulators without moments, the highest optical frequency at Γ, without any longitudinal shift, was typically 1.3% from the measured one (91 crystals) and the entropy at 298 K 1.2% (62), with nine in ten within about 6 and 4%, but one soft polar mode was 30% too low."}, "notes": ["The force constants are from frozen waves at 9 distinct wavevectors, on a superlattice that is at least 15 Å across.", "The LO–TO splitting is from Born charges and ε∞ found by perturbation theory with r²SCAN.", "The sums over the modes are given whether or not the crystal survives to each temperature, and leave out anharmonicity and thermal expansion.", "An instability between the calculated wavevectors could be missed, as could a weak one to a uniform strain.", "The Debye temperature is that of a Debye spectrum with the same mean frequency, and can lie far from the usual one, which rests on the sound waves.", "The dispersion's lines are in the reciprocal axes of the conventional cell, and run from Γ up to the wave that doubles the primitive cell. A point with * is interpolated, which is least sure for the lowest branches, and can make a real mode imaginary. At ζ = 0 the longitudinal modes have their shift for that direction.", "Wavevectors q are in the reciprocal axes of the conventional cell.", "The remaining notes are on the crystal's structure and ground state.", "The gap in r²SCAN is typically 20 to 30% too narrow, by our tests."], "values": {"has_imaginary_modes": false, "highest_frequency_cm-1": 1786, "optical_frequencies_at_gamma_cm-1": [33, 57, 78, 80, 84, 86, 87, 93, 95, 102, 103, 116, 120, 122, 144, 152, 153, 155, 158, 166, 192, 200, 203, 207, 207, 211, 211, 212, 215, 224, 228, 229, 231, 234, 235, 239, 240, 241, 241, 247, 247, 248, 261, 264, 266, 273, 292, 303, 322, 324, 339, 345, 352, 608, 608, 608, 609, 623, 625, 625, 630, 1070, 1070, 1072, 1072, 1715, 1729, 1738, 1786], "frequencies_at_zone_boundary_cm-1": {"q = (0, 0, 1/2)": [21, 21, 48, 48, 70, 70, 84, 84, 86, 86, 91, 91, 103, 103, 104, 104, 128, 128, 147, 147, 170, 170, 178, 178, 202, 202, 208, 208, 211, 211, 218, 218, 228, 228, 230, 230, 240, 240, 240, 240, 242, 242, 257, 257, 263, 263, 263, 263, 290, 290, 327, 327, 338, 338, 357, 357, 608, 608, 609, 609, 624, 624, 628, 628, 1071, 1071, 1072, 1072, 1729, 1729, 1782, 1782], "q = (1/2, 0, 0)": [40, 40, 46, 46, 68, 68, 77, 77, 91, 91, 95, 95, 101, 101, 107, 107, 123, 123, 144, 144, 160, 160, 186, 186, 203, 203, 210, 210, 211, 211, 217, 217, 229, 229, 230, 230, 235, 235, 238, 238, 245, 245, 255, 255, 262, 262, 267, 267, 309, 309, 312, 312, 336, 336, 356, 356, 608, 608, 609, 609, 624, 624, 629, 629, 1070, 1070, 1073, 1073, 1721, 1721, 1779, 1779], "q = (1/2, 0, 1/2)": [42, 42, 46, 46, 50, 50, 67, 67, 96, 96, 104, 104, 107, 107, 109, 109, 133, 133, 135, 135, 162, 162, 182, 182, 203, 203, 209, 209, 211, 211, 213, 213, 230, 230, 230, 230, 239, 239, 242, 242, 244, 244, 254, 254, 259, 259, 263, 263, 305, 305, 319, 319, 338, 338, 347, 347, 608, 608, 609, 609, 625, 625, 627, 627, 1071, 1071, 1072, 1072, 1733, 1733, 1776, 1776], "q = (1/2, 1/2, 0)": [78, 78, 78, 78, 102, 102, 102, 102, 120, 120, 120, 120, 130, 130, 130, 130, 157, 157, 157, 157, 185, 185, 185, 185, 208, 208, 208, 208, 214, 214, 214, 214, 238, 238, 238, 238, 244, 244, 244, 244, 258, 258, 258, 258, 269, 269, 269, 269, 305, 305, 305, 305, 331, 331, 331, 331, 616, 616, 616, 616, 623, 623, 623, 623, 1068, 1068, 1068, 1068, 1714, 1714, 1714, 1714], "q = (0, 1/2, 1/2)": [79, 79, 92, 92, 101, 101, 103, 103, 117, 117, 118, 118, 126, 126, 127, 127, 158, 158, 165, 165, 176, 176, 189, 189, 207, 207, 207, 207, 215, 215, 218, 218, 236, 236, 239, 239, 240, 240, 243, 243, 255, 255, 255, 255, 267, 267, 276, 276, 303, 303, 312, 312, 330, 330, 332, 332, 615, 615, 617, 617, 623, 623, 624, 624, 1067, 1067, 1068, 1068, 1713, 1713, 1715, 1715], "q = (0, 1/2, 0)": [79, 79, 85, 85, 96, 96, 112, 112, 113, 113, 118, 118, 123, 123, 128, 128, 158, 158, 172, 172, 179, 179, 185, 185, 205, 205, 208, 208, 215, 215, 215, 215, 237, 237, 237, 237, 240, 240, 249, 249, 251, 251, 258, 258, 266, 266, 274, 274, 300, 300, 317, 317, 326, 326, 333, 333, 615, 615, 617, 617, 623, 623, 624, 624, 1067, 1067, 1068, 1068, 1713, 1713, 1715, 1715], "q = (1/2, 1/2, 1/2)": [84, 84, 84, 84, 102, 102, 102, 102, 115, 115, 115, 115, 134, 134, 134, 134, 158, 158, 158, 158, 181, 181, 181, 181, 210, 210, 210, 210, 214, 214, 214, 214, 238, 238, 238, 238, 248, 248, 248, 248, 254, 254, 254, 254, 267, 267, 267, 267, 308, 308, 308, 308, 330, 330, 330, 330, 616, 616, 616, 616, 623, 623, 623, 623, 1068, 1068, 1068, 1068, 1714, 1714, 1714, 1714]}, "dispersion_cm-1": {"(ζ, 0, 0)": {"ζ = 0": [0, 0, 0, 33, 57, 78, 80, 84, 86, 87, 93, 95, 102, 103, 116, 120, 122, 144, 152, 153, 155, 158, 166, 192, 200, 203, 207, 207, 211, 212, 215, 224, 225, 228, 231, 234, 235, 237, 239, 241, 241, 247, 247, 248, 261, 264, 267, 273, 292, 303, 322, 322, 339, 345, 352, 359, 608, 608, 608, 609, 623, 625, 629, 630, 1070, 1070, 1072, 1073, 1715, 1729, 1771, 1786], "ζ = 1/4*": [22, 25, 39, 42, 62, 68, 74, 76, 90, 93, 94, 98, 102, 106, 111, 112, 127, 133, 137, 150, 156, 163, 176, 190, 201, 206, 206, 208, 211, 212, 216, 222, 229, 229, 230, 233, 234, 236, 237, 239, 242, 246, 252, 252, 261, 264, 266, 271, 296, 306, 319, 321, 337, 340, 354, 358, 608, 608, 608, 609, 623, 625, 629, 630, 1070, 1070, 1072, 1073, 1717, 1726, 1773, 1784], "ζ = 1/2": [40, 40, 46, 46, 68, 68, 77, 77, 91, 91, 95, 95, 101, 101, 107, 107, 123, 123, 144, 144, 160, 160, 186, 186, 203, 203, 210, 210, 211, 211, 217, 217, 229, 229, 230, 230, 235, 235, 238, 238, 245, 245, 255, 255, 262, 262, 267, 267, 309, 309, 312, 312, 336, 336, 356, 356, 608, 608, 609, 609, 624, 624, 629, 629, 1070, 1070, 1073, 1073, 1721, 1721, 1779, 1779]}, "(0, ζ, 0)": {"ζ = 0": [0, 0, 0, 33, 57, 78, 80, 84, 86, 87, 93, 95, 102, 103, 116, 120, 122, 144, 152, 153, 155, 158, 166, 192, 200, 203, 207, 211, 211, 212, 215, 217, 224, 229, 231, 234, 235, 239, 240, 241, 241, 246, 247, 248, 261, 264, 267, 273, 292, 303, 322, 324, 339, 345, 352, 372, 608, 608, 609, 616, 623, 625, 625, 630, 1070, 1070, 1072, 1073, 1715, 1729, 1738, 1786], "ζ = 1/4*": [45, 64, 68, 75, 82, 90, 103, 103, 106, 107, 110, 116, 121, 127, 130, 131, 138, 143, 143, 149, 160, 163, 171, 184, 203, 207, 207, 212, 213, 217, 224, 227, 230, 231, 236, 239, 240, 242, 242, 244, 244, 249, 252, 260, 263, 269, 273, 279, 302, 304, 312, 313, 329, 330, 334, 359, 612, 613, 614, 617, 623, 624, 624, 627, 1068, 1068, 1069, 1070, 1712, 1716, 1726, 1752], "ζ = 1/2": [79, 79, 85, 85, 96, 96, 112, 112, 113, 113, 118, 118, 123, 123, 128, 128, 158, 158, 172, 172, 179, 179, 185, 185, 205, 205, 208, 208, 215, 215, 215, 215, 237, 237, 237, 237, 240, 240, 249, 249, 251, 251, 258, 258, 266, 266, 274, 274, 300, 300, 317, 317, 326, 326, 333, 333, 615, 615, 617, 617, 623, 623, 624, 624, 1067, 1067, 1068, 1068, 1713, 1713, 1715, 1715]}, "(0, 0, ζ)": {"ζ = 0": [0, 0, 0, 33, 57, 78, 80, 84, 86, 87, 93, 95, 102, 103, 116, 120, 122, 144, 152, 153, 155, 158, 166, 192, 200, 206, 207, 207, 211, 211, 212, 224, 228, 229, 231, 234, 235, 239, 240, 241, 241, 241, 247, 248, 261, 264, 267, 273, 286, 303, 322, 324, 339, 345, 352, 364, 608, 608, 608, 609, 623, 625, 626, 630, 1070, 1070, 1072, 1073, 1715, 1738, 1779, 1786], "ζ = 1/4*": [11, 25, 29, 42, 60, 74, 81, 82, 84, 88, 91, 94, 102, 103, 112, 118, 124, 135, 145, 150, 162, 165, 172, 188, 201, 205, 205, 209, 211, 212, 215, 220, 228, 229, 230, 232, 237, 238, 239, 241, 245, 245, 249, 250, 262, 264, 264, 271, 287, 297, 324, 326, 337, 347, 350, 362, 608, 608, 608, 609, 624, 625, 627, 629, 1070, 1071, 1072, 1072, 1720, 1736, 1780, 1785], "ζ = 1/2": [21, 21, 48, 48, 70, 70, 84, 84, 86, 86, 91, 91, 103, 103, 104, 104, 128, 128, 147, 147, 170, 170, 178, 178, 202, 202, 208, 208, 211, 211, 218, 218, 228, 228, 230, 230, 240, 240, 240, 240, 242, 242, 257, 257, 263, 263, 263, 263, 290, 290, 327, 327, 338, 338, 357, 357, 608, 608, 609, 609, 624, 624, 628, 628, 1071, 1071, 1072, 1072, 1729, 1729, 1782, 1782]}}, "density_of_states": {"bin_width_cm-1": 100, "percent_of_modes": [11, 22, 34, 10, 0, 0, 11, 0, 0, 0, 6, 0, 0, 0, 0, 0, 0, 6]}, "mean_frequency_cm-1": 378, "mean_frequency_by_element_cm-1": {"Sr": 135, "B": 783, "N": 486, "F": 242}, "debye_temperature_of_the_mean_frequency_K": 725, "widest_gap_cm-1": 638, "branch_groups": [{"branches": 24, "range_cm-1": [0, 192], "kinetic_energy_percent": {"Sr": 87}}, {"branches": 32, "range_cm-1": [200, 372], "kinetic_energy_percent": {"N": 47, "F": 34}}, {"branches": 8, "range_cm-1": [608, 630], "kinetic_energy_percent": {"B": 74, "N": 26}}, {"branches": 4, "range_cm-1": [1067, 1073], "kinetic_energy_percent": {"N": 99}}, {"branches": 4, "range_cm-1": [1711, 1786], "kinetic_energy_percent": {"B": 71, "N": 29}}], "zero_point_energy_meV_per_atom": 70.3, "vibrational_free_energy_meV_per_atom": {"50 K": 70, "100 K": 68, "200 K": 55, "298 K": 35, "600 K": -65, "1000 K": -252}, "vibrational_entropy_J_per_K_mol_atoms": {"50 K": 2.0, "100 K": 7.0, "200 K": 16.6, "298 K": 23.9, "600 K": 38.6, "1000 K": 50.5}, "isochoric_heat_capacity_J_per_K_mol_atoms": {"50 K": 4.2, "100 K": 10.6, "200 K": 16.9, "298 K": 19.4, "600 K": 22.5, "1000 K": 23.8}, "isochoric_specific_heat_at_298_K_J_per_g_K": 0.5, "mean_on_site_force_constant_N_per_m": {"Sr": 113, "B": 586, "N": 339, "F": 69}, "rms_displacement_along_one_axis_at_298_K_Å": {"Sr": 0.095, "B": 0.092, "N": 0.111, "F": 0.108}, "rms_displacement_along_one_axis_at_0_K_Å": {"Sr": 0.042, "B": 0.059, "N": 0.066, "F": 0.064}, "rms_displacement_by_axis_at_298_K_Å": {"Sr": {"a": 0.092, "b": 0.093, "c": 0.101}, "B": {"a": 0.093, "b": 0.091, "c": 0.093}, "N": {"a": 0.108, "b": 0.119, "c": 0.106}, "F": {"a": 0.107, "b": 0.108, "c": 0.11}}}, "structure": {"cell": {"a": 9.865, "b": 3.908, "c": 10.197}, "sites": [["Sr", "4c", 0.0262, 0.25, 0.1616], ["Sr", "4c", 0.1767, 0.25, 0.5201], ["B", "4c", 0.2289, 0.25, 0.8276], ["N", "4c", 0.1472, 0.25, 0.9337], ["N", "4c", 0.3173, 0.25, 0.7293], ["F", "4c", 0.4538, 0.25, 0.1005]], "relaxed_in": "r²SCAN", "starting_structure": "a measured one from the Crystallography Open Database"}, "ground_state": {"method": "r²SCAN", "program": "dft", "energy_above_hull_meV_per_atom": 0, "magnetic_order": "none"}, "notes_on_the_results": {"notes": ["The optical frequencies at Γ are without the shift of the longitudinal modes, which takes none above the highest.", "The zone's boundary is listed only where a wave doubles the cell. The softest mode there has 75% of its kinetic energy on Sr and 16% on N, and moves the atoms mostly along b. N moves furthest."]}, "run_times": {"this_property": ["r²SCAN single point (24 atoms, 48 k-points): 31 s on 4 vCPUs (AMD EPYC).", "r²SCAN single point, 98 runs: from 11 s (24 atoms, 48 k-points) to 59 s (48 atoms, 24 k-points) on 16 vCPUs (AMD EPYC), summing to 43 min.", "r²SCAN single point, 36 runs (96 atoms, 12 k-points): 33 to 57 s each on 16 vCPUs (AMD EPYC), summing to 27 min.", "r²SCAN DFPT permittivity and Born charges with their ground state (24 atoms, 24 k-points, further k-points of its own for the field's response): 21 s on 16 vCPUs (AMD EPYC).", "phonopy, phonon spectrum and thermal properties from given force constants (24 atoms): 5 s on 4 vCPUs (AMD EPYC).", "phonopy, phonon density of states from given force constants (24 atoms): 3 s on 4 vCPUs (AMD EPYC).", "phonopy, phonon dispersion from given force constants (24 atoms): 2 s on 4 vCPUs (AMD EPYC).", "Together these used 19 vCPU-hours."]}}